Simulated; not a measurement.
{"formula": "Ca2MgCrN4", "space_group": "Pmn2_1", "property": "infrared spectrum", "method": {"name": "r²SCAN, from the harmonic vibrations at Γ and the Born charges", "program": "dft", "known_error": "In our tests of r²SCAN on 200 measured infrared and Raman lines of 41 crystals, half of the frequencies were within 1.6% and nine in ten within 7%, soft ones worst, but no intensity was compared with a measurement."}, "notes": ["By symmetry, the optical modes are 10A2, seen in Raman spectra alone; and 13A1 + 9B1 + 13B2, seen in both Raman and infrared spectra.", "Only a few kinds of bond are examined in naming a mode's motion, so it may also stretch others.", "The lines are at their harmonic, transverse frequencies. Stability away from Γ wasn't calculated. Intensities are areas, averaged over directions and for a mole of the formula as it's written. A relative one has the largest as 100, and is null where symmetry forbids the line. Brackets give the direction of the field that is absorbed. Only the main shares of the kinetic energy are given.", "The remaining notes are on the crystal's structure and ground state.", "The gap in r²SCAN is typically 20 to 30% too narrow, by our tests."], "caution": "Some of these results are doubtful; see the notes after them.", "structure": {"cell": {"a": 6.875, "b": 6.209, "c": 5.384}, "sites": [["Ca", "4b", 0.2487, 0.1888, 0], ["Mg", "2a", 0, 0.3427, 0.4864], ["Cr", "2a", 0, 0.6689, 0.9769], ["N", "2a", 0, 0.4212, 0.1163], ["N", "2a", 0, 0.6287, 0.6652], ["N", "4b", 0.2193, 0.8111, 0.0455]], "relaxed_in": "r²SCAN", "starting_structure": "a calculated one from the Alexandria database"}, "values": {"infrared_active_lines": 35, "strongest_line_cm-1": 632, "its_intensity_km_per_mol": 2365, "total_intensity_km_per_mol": 8977, "highest_polar_longitudinal_frequency_cm-1": 936, "lines": [{"frequency_cm-1": 108, "symmetry": "A2", "relative_intensity": null, "raman_active": true, "kinetic_energy": "Ca 74%, N 21%"}, {"frequency_cm-1": 125, "symmetry": "A1 (∥ c)", "relative_intensity": 0, "raman_active": true, "kinetic_energy": "Ca 49%, N 31%"}, {"frequency_cm-1": 147, "symmetry": "A2", "relative_intensity": null, "raman_active": true, "kinetic_energy": "Ca 72%"}, {"frequency_cm-1": 148, "symmetry": "B1 (∥ a)", "relative_intensity": 0, "raman_active": true, "kinetic_energy": "Ca 81%, N 16%"}, {"frequency_cm-1": 171, "symmetry": "A2", "relative_intensity": null, "raman_active": true, "kinetic_energy": "N 33%, Mg 29%, Ca 24%"}, {"frequency_cm-1": 183, "symmetry": "B2 (∥ b)", "relative_intensity": 0, "raman_active": true, "kinetic_energy": "Ca 75%"}, {"frequency_cm-1": 189, "symmetry": "B2 (∥ b)", "relative_intensity": 0, "raman_active": true, "kinetic_energy": "N 37%, Cr 26%, Ca 23%"}, {"frequency_cm-1": 199, "symmetry": "B1 (∥ a)", "relative_intensity": 0, "raman_active": true, "kinetic_energy": "Ca 84%"}, {"frequency_cm-1": 199, "symmetry": "A1 (∥ c)", "relative_intensity": 0, "raman_active": true, "kinetic_energy": "Cr 29%, N 26%, Ca 24%"}, {"frequency_cm-1": 208, "symmetry": "A2", "relative_intensity": null, "raman_active": true, "kinetic_energy": "Ca 72%"}, {"frequency_cm-1": 224, "symmetry": "A1 (∥ c)", "relative_intensity": 19, "raman_active": true, "kinetic_energy": "Ca 58%, N 23%, Cr 17%"}, {"frequency_cm-1": 227, "symmetry": "B1 (∥ a)", "relative_intensity": 0, "raman_active": true, "kinetic_energy": "Ca 57%, Mg 21%"}, {"frequency_cm-1": 244, "symmetry": "B2 (∥ b)", "relative_intensity": 0, "raman_active": true, "kinetic_energy": "N 44%, Ca 28%"}, {"frequency_cm-1": 288, "symmetry": "B1 (∥ a)", "relative_intensity": 37, "raman_active": true, "kinetic_energy": "Mg 55%, N 21%, Cr 18%", "motion": "stretches Mg–N"}, {"frequency_cm-1": 295, "symmetry": "A2", "relative_intensity": null, "raman_active": true, "kinetic_energy": "Mg 42%, Ca 24%, Cr 19%"}, {"frequency_cm-1": 300, "symmetry": "B2 (∥ b)", "relative_intensity": 17, "raman_active": true, "kinetic_energy": "Ca 51%, Cr 22%"}, {"frequency_cm-1": 304, "symmetry": "A1 (∥ c)", "relative_intensity": 0, "raman_active": true, "kinetic_energy": "Ca 60%, Mg 17%, Cr 16%"}, {"frequency_cm-1": 310, "symmetry": "B2 (∥ b)", "relative_intensity": 8, "raman_active": true, "kinetic_energy": "Ca 46%, Mg 29%, N 21%"}, {"frequency_cm-1": 321, "symmetry": "A1 (∥ c)", "relative_intensity": 0, "raman_active": true, "kinetic_energy": "Ca 40%, Mg 39%, N 17%"}, {"frequency_cm-1": 329, "symmetry": "A2", "relative_intensity": null, "raman_active": true, "kinetic_energy": "N 73%, Ca 15%"}, {"frequency_cm-1": 346, "symmetry": "B1 (∥ a)", "relative_intensity": 2, "raman_active": true, "kinetic_energy": "N 87%", "motion": "turns CrN₄ groups"}, {"frequency_cm-1": 353, "symmetry": "B2 (∥ b)", "relative_intensity": 2, "raman_active": true, "kinetic_energy": "Mg 62%, Ca 16%"}, {"frequency_cm-1": 355, "symmetry": "A1 (∥ c)", "relative_intensity": 19, "raman_active": true, "kinetic_energy": "Mg 58%, N 19%, Ca 18%"}, {"frequency_cm-1": 374, "symmetry": "A2", "relative_intensity": null, "raman_active": true, "kinetic_energy": "N 81%", "motion": "turns CrN₄ groups"}, {"frequency_cm-1": 386, "symmetry": "B1 (∥ a)", "relative_intensity": 2, "raman_active": true, "kinetic_energy": "N 82%", "motion": "turns CrN₄ groups"}, {"frequency_cm-1": 396, "symmetry": "A1 (∥ c)", "relative_intensity": 0, "raman_active": true, "kinetic_energy": "N 61%, Cr 16%"}, {"frequency_cm-1": 411, "symmetry": "B2 (∥ b)", "relative_intensity": 0, "raman_active": true, "kinetic_energy": "N 45%, Mg 34%"}, {"frequency_cm-1": 459, "symmetry": "A1 (∥ c)", "relative_intensity": 0, "raman_active": true, "kinetic_energy": "N 87%", "motion": "bends CrN₄ groups"}, {"frequency_cm-1": 476, "symmetry": "A2", "relative_intensity": null, "raman_active": true, "kinetic_energy": "N 91%", "motion": "bends CrN₄ groups"}, {"frequency_cm-1": 482, "symmetry": "B1 (∥ a)", "relative_intensity": 0, "raman_active": true, "kinetic_energy": "N 90%", "motion": "bends CrN₄ groups"}, {"frequency_cm-1": 484, "symmetry": "B2 (∥ b)", "relative_intensity": 11, "raman_active": true, "kinetic_energy": "N 89%", "motion": "bends CrN₄ groups"}, {"frequency_cm-1": 496, "symmetry": "A1 (∥ c)", "relative_intensity": 5, "raman_active": true, "kinetic_energy": "N 82%", "motion": "bends CrN₄ groups"}, {"frequency_cm-1": 502, "symmetry": "B2 (∥ b)", "relative_intensity": 0, "raman_active": true, "kinetic_energy": "N 73%, Cr 20%", "motion": "bends CrN₄ groups"}, {"frequency_cm-1": 527, "symmetry": "B1 (∥ a)", "relative_intensity": 2, "raman_active": true, "kinetic_energy": "N 93%", "motion": "bends CrN₄ groups"}, {"frequency_cm-1": 529, "symmetry": "A2", "relative_intensity": null, "raman_active": true, "kinetic_energy": "N 94%", "motion": "bends CrN₄ groups"}, {"frequency_cm-1": 566, "symmetry": "A1 (∥ c)", "relative_intensity": 0, "raman_active": true, "kinetic_energy": "N 79%", "motion": "bends CrN₄ groups"}, {"frequency_cm-1": 575, "symmetry": "B2 (∥ b)", "relative_intensity": 1, "raman_active": true, "kinetic_energy": "N 83%", "motion": "bends CrN₄ groups"}, {"frequency_cm-1": 632, "symmetry": "B1 (∥ a)", "relative_intensity": 100, "raman_active": true, "kinetic_energy": "N 62%, Cr 37%", "motion": "stretches Cr–N antisymmetrically"}, {"frequency_cm-1": 705, "symmetry": "A2", "relative_intensity": null, "raman_active": true, "kinetic_energy": "N 68%, Cr 31%", "motion": "stretches Cr–N antisymmetrically"}, {"frequency_cm-1": 717, "symmetry": "A1 (∥ c)", "relative_intensity": 4, "raman_active": true, "kinetic_energy": "N 73%, Cr 26%", "motion": "stretches Cr–N antisymmetrically"}, {"frequency_cm-1": 743, "symmetry": "B2 (∥ b)", "relative_intensity": 39, "raman_active": true, "kinetic_energy": "N 80%, Cr 19%", "motion": "stretches Cr–N"}, {"frequency_cm-1": 783, "symmetry": "A1 (∥ c)", "relative_intensity": 70, "raman_active": true, "kinetic_energy": "N 73%, Cr 26%", "motion": "stretches Cr–N antisymmetrically"}, {"frequency_cm-1": 810, "symmetry": "B2 (∥ b)", "relative_intensity": 15, "raman_active": true, "kinetic_energy": "N 74%, Cr 26%", "motion": "stretches Cr–N antisymmetrically"}, {"frequency_cm-1": 891, "symmetry": "A1 (∥ c)", "relative_intensity": 6, "raman_active": true, "kinetic_energy": "N 95%", "motion": "stretches Cr–N"}, {"frequency_cm-1": 907, "symmetry": "B2 (∥ b)", "relative_intensity": 13, "raman_active": true, "kinetic_energy": "N 92%", "motion": "stretches Cr–N"}]}, "ground_state": {"method": "r²SCAN", "program": "dft", "energy_above_hull_meV_per_atom": 106, "magnetic_order": "none"}, "notes_on_the_results": {"notes": ["The Born charges, as means over directions and each element's atoms, are 2.36 for Ca, 2.22 for Mg, 3.03 for Cr and −2.50 for N. A line's dipole needn't follow from the mean Born charges, since their principal values run from 1.94 to 2.85 for Ca, from 1.54 to 2.80 for Mg, from 2.39 to 3.60 for Cr and from −4.61 to −0.99 for N.", "In this method a strain lowers the structure's energy, so it is mechanically unstable, and these values are for it undistorted."]}, "run_times": {"this_property": ["r²SCAN DFPT Γ-point phonons, permittivity and Born charges with their ground state (16 atoms, 72 k-points, further k-points of its own for the field's response): 51 s on 16 vCPUs (Intel Xeon)."]}}